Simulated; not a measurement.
{"material": "amorphous Zr₇₄La₂₀Y₆ oxide", "family": "amorphous high-κ oxides", "design": {"base": "Zr", "second": "Y", "second_percent": 6, "third": "La", "third_percent": 20, "fourth": null, "fourth_percent": 0, "nitrogen": 0}, "nominal_atomic_percent": {"La": 6.97, "O": 65.16, "Y": 2.09, "Zr": 25.78}, "method": "One cell of this glass, which learned potentials quenched from the melt and DFT then relaxed. One cell's values scatter about the glass's. Springs kept the hot anions from pairing. So fast a quench leaves more disorder than a real glass has, and the composition may really crystallise or unmix. VASP then calculated the cells in r²SCAN+rVV10 at one k-point, without spin. A cell counts as relaxed if no force is over 0.15 eV/Å. A learned potential proposes how the ions follow a strain or a field, and directions in which it slides are pinned. That can leave one cell's modulus a fifth too high. The moduli are Voigt's averages, an upper bound. Neighbours are counted within 1.32 times the cation's usual distance to its three nearest anions, and their means are over the cations. The mean bond length averages each kind of bond's median. The formation energy is from the elements' crystals and molecules, whose runs had their own cutoff and k-meshes, with no correction. The electrons' responses are plain r²SCAN's. The spectrum is of independent electrons on a finer mesh, with the empty bands raised by HSE06's shift. Tauc's line is fitted where α is 30,000 to 200,000 per cm, and no gap is given where it ends well below the cells' lowest transitions. The index is at 633 nm, from ε∞ in a finite field, with that spectrum's dispersion.", "check_against_measurements": {"summary": "Against measurements on dense films and bulk glasses of oxides and oxynitrides, this method's mean error, and its root-mean-square error in a change, were: density 1% low and 5% (45 cases); Young's modulus 18% low and 21% (29 cases); index 1% high and 3% (34 cases); dielectric constant κ 3% low and 37% (76 cases); Tauc gap 13% low and 23% (31 cases, and 1 with no value). Over amorphous materials of all sorts, they were 1% high and 2% for 50 bond lengths, and 1% high and 13% for 53 coordination numbers. No formation energy or thermal conductivity was compared.", "properties": {"density": {"bar": "met", "least_change_taken_as_resolved": "12%"}, "Young's modulus": {"bar": "missed, with an error in a change of 21% (23% among films), against a bar of 11% and 64% for predicting no change", "least_change_taken_as_resolved": "26%"}, "refractive index": {"bar": "missed, with an error in a change of 4.1% among films, against a bar of 3.5% and 19% for predicting no change", "least_change_taken_as_resolved": "7%"}, "dielectric constant κ": {"bar": "missed, with an error in a change of 37% (45% among films), against a bar of 15% and 90% for predicting no change", "least_change_taken_as_resolved": "57%"}, "Tauc gap": {"bar": "missed, with an error in a change of 23%, against a bar of 9% and 39% for predicting no change", "least_change_taken_as_resolved": "26%"}, "mean bond length": {"bar": "missed, with an error in a change of 2.7% among films, against a bar of 2% and 22% for predicting no change", "least_change_taken_as_resolved": "4%"}, "mean coordination number": {"bar": "missed, with an error in a change of 13% (15% among films), against a bar of 10% and 69% for predicting no change", "least_change_taken_as_resolved": "17%"}}}, "known_limit": "In the comparison with measurements, five of nine films with much La or Zr had a calculated κ of 1.6 to 1.8 times the measured one, though two of LaLuO₃ had a third too little. So a rise in κ that comes from adding either may not be real.", "atoms_in_the_cell": {"La": 7, "O": 64, "Y": 1, "Zr": 26}, "density_g_per_cm3": 5.558, "youngs_modulus_gpa": 142.607, "mean_coordination": 6.5, "mean_bond_length_angstrom": 2.2, "formation_energy_ev_per_atom": -3.714, "static_dielectric_constant": 22.411, "refractive_index": 2.13, "tauc_gap_ev": 5.378, "bulk_modulus_gpa": 128.231, "shear_modulus_gpa": 54.238, "electronic_dielectric_constant": 4.389, "hse06_gap_between_levels_at_gamma_ev": 5.17, "failures": [], "structure_from_the_learned_potential": {"cubic_cell_side_angstrom": 11.012, "positions_angstrom": {"La": [[6.539, 2.148, 9.889], [7.445, 4.708, 2.323], [8.713, 7.619, 10.924], [2.067, 2.48, 5.597], [9.252, 1.96, 7.158], [3.255, 5.08, 3.383], [4.124, 0.593, 7.629]], "O": [[10.831, 9.471, 6.066], [2.88, 9.489, 6.984], [5.685, 10.439, 9.237], [4.244, 2.169, 9.4], [4.861, 0.692, 3.582], [2.909, 10.412, 9.633], [7.287, 0.626, 7.246], [8.35, 8.965, 6.21], [5.68, 7.919, 4.45], [3.503, 0.634, 1.194], [10.817, 8.035, 1.161], [10.755, 2.745, 5.428], [0.042, 6.739, 4.86], [5.476, 10.248, 6.122], [4.95, 9.314, 1.815], [6.232, 3.369, 0.816], [5.241, 3.631, 3.464], [0.057, 8.851, 3.623], [7.636, 2.765, 5.336], [6.818, 5.3, 6.861], [5.158, 2.01, 5.953], [9.179, 5.972, 1.506], [1.479, 4.706, 5.602], [9.567, 4.693, 3.857], [2.969, 9.304, 4.498], [4.007, 4.412, 5.949], [8.607, 9.124, 8.839], [4.157, 8.201, 10.297], [0.421, 0.234, 0.354], [3.017, 6.928, 5.24], [8.53, 1.517, 0.284], [9.929, 4.257, 10.252], [3.46, 3.217, 1.177], [8.924, 0.565, 5.124], [7.337, 1.792, 2.957], [6.163, 7.926, 7.077], [2.235, 2.941, 3.394], [1.43, 2.307, 10.534], [5.99, 0.61, 0.722], [1.09, 7.27, 7.254], [1.426, 7.205, 9.914], [2.294, 9.046, 1.514], [4.514, 5.004, 9.833], [1.29, 6.196, 2.534], [7.825, 3.349, 8.489], [9.096, 6.497, 6.616], [3.779, 7.209, 7.759], [9.867, 6.721, 9.046], [1.842, 1.23, 7.628], [8.468, 7.774, 3.742], [6.53, 6.793, 1.386], [6.741, 5.53, 4.349], [9.688, 10.921, 2.638], [7.12, 6.261, 9.745], [10.278, 1.34, 9.121], [2.015, 4.471, 8.42], [10.181, 4.392, 7.623], [0.492, 9.512, 8.738], [7.26, 10.197, 3.649], [1.574, 5.007, 11.006], [10.823, 2.551, 1.853], [3.812, 6.288, 1.318], [7.697, 9.306, 1.147], [1.601, 0.273, 2.961]], "Y": [[9.532, 2.257, 3.712]], "Zr": [[10.05, 8.337, 7.628], [4.527, 10.22, 10.948], [1.03, 0.389, 9.295], [10.354, 6.766, 2.893], [2.802, 5.668, 6.915], [0.416, 9.909, 1.812], [7.006, 9.718, 7.73], [1.313, 8.293, 5.306], [1.791, 1.936, 1.68], [2.45, 8.494, 8.738], [4.403, 8.42, 6.024], [0.406, 5.36, 9.377], [5.985, 3.936, 5.503], [3.494, 10.332, 2.921], [8.28, 5.267, 8.316], [6.618, 0.823, 5.024], [2.009, 7.038, 0.855], [9.312, 9.711, 4.49], [10.5, 4.949, 5.661], [6.574, 8.402, 2.701], [3.074, 3.666, 10.179], [5.095, 2.162, 2.018], [5.242, 6.532, 10.751], [7.83, 0.232, 1.695], [7.335, 7.006, 5.635], [10.272, 2.426, 10.889]]}}, "structure_relaxed_by_dft": {"cubic_cell_side_angstrom": 11.001, "positions_angstrom": {"La": [[6.584, 2.046, 9.853], [7.446, 4.7, 2.301], [8.712, 7.612, 10.92], [2.059, 2.505, 5.611], [9.228, 1.99, 7.152], [3.27, 5.109, 3.385], [4.136, 0.592, 7.618]], "O": [[10.814, 9.478, 6.056], [2.858, 9.469, 6.951], [5.667, 10.388, 9.249], [4.267, 2.15, 9.396], [4.868, 0.689, 3.576], [2.886, 10.397, 9.619], [7.257, 0.657, 7.342], [8.334, 8.97, 6.22], [5.682, 7.937, 4.455], [3.501, 0.638, 1.192], [10.821, 8.034, 1.155], [10.738, 2.756, 5.419], [0.062, 6.751, 4.866], [5.504, 10.243, 6.118], [4.954, 9.29, 1.822], [6.237, 3.35, 0.785], [5.25, 3.628, 3.456], [0.077, 8.851, 3.618], [7.622, 2.773, 5.329], [6.832, 5.312, 6.829], [5.14, 2.006, 5.945], [9.185, 5.972, 1.498], [1.475, 4.722, 5.621], [9.561, 4.703, 3.847], [2.991, 9.277, 4.477], [4.001, 4.412, 5.946], [8.605, 9.115, 8.851], [4.098, 8.175, 10.301], [0.381, 0.243, 0.344], [3.026, 6.925, 5.254], [8.523, 1.493, 0.311], [9.905, 4.23, 10.24], [3.462, 3.215, 1.157], [8.876, 0.568, 5.14], [7.32, 1.79, 2.963], [6.157, 7.915, 7.086], [2.26, 2.952, 3.399], [1.428, 2.292, 10.52], [5.983, 0.581, 0.741], [1.101, 7.273, 7.252], [1.407, 7.184, 9.893], [2.308, 9.056, 1.485], [4.463, 5.026, 9.762], [1.308, 6.205, 2.527], [7.785, 3.365, 8.482], [9.1, 6.515, 6.606], [3.791, 7.211, 7.764], [9.855, 6.71, 9.039], [1.839, 1.214, 7.61], [8.476, 7.778, 3.744], [6.525, 6.77, 1.376], [6.699, 5.558, 4.319], [9.688, 10.919, 2.673], [7.103, 6.269, 9.725], [10.25, 1.33, 9.104], [2.003, 4.437, 8.406], [10.16, 4.394, 7.609], [0.48, 9.502, 8.714], [7.248, 10.177, 3.633], [1.574, 4.991, 10.999], [10.819, 2.548, 1.861], [3.818, 6.262, 1.312], [7.687, 9.288, 1.14], [1.612, 0.278, 2.957]], "Y": [[9.521, 2.247, 3.711]], "Zr": [[10.044, 8.331, 7.626], [4.491, 10.193, 10.943], [1.022, 0.383, 9.272], [10.363, 6.759, 2.895], [2.808, 5.667, 6.934], [0.422, 9.908, 1.812], [7.008, 9.708, 7.744], [1.329, 8.318, 5.305], [1.801, 1.95, 1.693], [2.429, 8.476, 8.721], [4.407, 8.408, 6.022], [0.389, 5.33, 9.378], [5.976, 3.947, 5.487], [3.506, 10.322, 2.917], [8.264, 5.276, 8.315], [6.602, 0.823, 5.008], [2.02, 7.039, 0.836], [9.303, 9.701, 4.494], [10.484, 4.972, 5.649], [6.576, 8.363, 2.693], [3.076, 3.643, 10.149], [5.1, 2.168, 2.0], [5.228, 6.512, 10.716], [7.813, 0.21, 1.717], [7.329, 7.015, 5.629], [10.262, 2.391, 10.888]]}}, "run_times": ["melt and quench on the learned potential PET-MAD-S 1.6 (with VASP's single points, to correct its pressure), 6 runs (98 to 103 atoms): 6,699 to 10,271 s each on 4 vCPUs (AMD EPYC).", "r²SCAN+rVV10 relaxation in VASP, 6 runs (98 to 103 atoms): 350 to 1,281 s each on 16 vCPUs (AMD EPYC, Intel Xeon).", "r²SCAN response to a field in VASP, 4 runs (98 to 103 atoms): 2,946 to 7,998 s each on 16 vCPUs (AMD EPYC).", "r²SCAN+rVV10 force constants in VASP, 4 runs (98 to 103 atoms): 641 to 985 s each on 16 vCPUs (AMD EPYC, Intel Xeon).", "r²SCAN+rVV10 elastic constants in VASP, 6 runs (98 to 103 atoms): 965 to 1,739 s each on 16 vCPUs (AMD EPYC, Intel Xeon).", "HSE06 levels in VASP, 4 runs (98 to 103 atoms): 307 to 580 s each on 16 vCPUs (AMD EPYC, Intel Xeon).", "r²SCAN optical spectrum in VASP, 4 runs (98 to 103 atoms): 971 to 1,266 s each on 16 vCPUs (AMD EPYC, Intel Xeon)."]}